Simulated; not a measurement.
{"formula": "Ra4CeMn3O12", "space_group": "R-3m", "property": "magnetic ordering temperature, exchange couplings and magnons", "method": {"name": "r²SCAN linear response, with a classical Monte Carlo", "program": "The DFT code and UppASD 6.0.2"}, "notes": ["These values belong to the calculated collinear order, which may well not be the real one, and another order would have others.", "The spins are turned slightly, with all the electrons free to relax, and the energy is mapped on E = −Σ J e·e over pairs of unit vectors, so a positive J favours parallel spins.", "The response leaves out the U with which the crystal was relaxed.", "The model leaves out anisotropy, which can hold a collinear order against a small gain.", "The Curie–Weiss temperature is much rougher than an ordering temperature, and can have the wrong sign where couplings compete.", "A coupling's neighbours are the number of such pairs that an atom of its first site has, on average.", "With the same couplings, quantum spins S would have mean-field and Curie–Weiss temperatures (S + 1)/S times as large as these classical ones.", "An element's sites are numbered as they come in the structure.", "The values leave out spin–orbit coupling.", "The remaining notes are on the crystal's structure and ground state.", "Nearly all the compounds of Ra from which the hull is built are copies of like elements' compounds, so a missing competing phase is likelier than usual.", "In our tests on oxides, the gap in r²SCAN with a U missed measured ones by 0.5 eV on average, and was about as often too wide as too narrow.", "r²SCAN+U can choose the wrong magnetic order, or give one to a crystal that really has none."], "caution": "Some of these results are doubtful; see the notes after them.", "structure": {"cell": {"a": 5.926, "c": 28.844}, "sites": [["Ra", "6c", 0, 0, 0.131], ["Ra", "6c", 0, 0, 0.2837], ["Ce", "3a", 0, 0, 0], ["Mn", "3b", 0, 0, 0.5], ["Mn", "6c", 0, 0, 0.4128], ["O", "18h", 0.1427, 0.8573, 0.4577], ["O", "18h", 0.1552, 0.8448, 0.6225]], "relaxed_in": "r²SCAN+U (U = 1 eV on Ce and 1.7 eV on Mn)", "starting_structure": "a guess, made by putting other elements into another crystal's structure, with its cell estimated from like compounds, by learned potentials and a fit to DFT's volumes"}, "values": {"neel_temperature_K": null, "mean_field_temperature_K": null, "curie_weiss_temperature_K": -178, "model_keeps_the_order": false, "magnon_bandwidth_meV": null, "mean_spins_with_what_they_induce_μB": {"Mn1": 2.91, "Mn2": 2.95}, "chief_couplings": [{"pair": "Mn1–Mn2", "distance_Å": 2.52, "neighbours": 2, "spins": "opposed", "J_meV": -29.2}, {"pair": "Mn2–Mn2", "distance_Å": 5.72, "neighbours": 3, "spins": "opposed", "J_meV": -1.7}, {"pair": "Mn2–Mn2", "distance_Å": 5.93, "neighbours": 6, "spins": "parallel", "J_meV": -0.8}]}, "ground_state": {"method": "r²SCAN+U", "program": "dft", "energy_above_hull_meV_per_atom": 0, "magnetic_order": "antiferromagnetic"}, "notes_on_the_results": {"notes": ["In this calculation it is an insulator.", "All of one atom's couplings add up to: Mn1 +58.3, Mn2 +31.3 meV. In such a sum each counts as positive where it favours this order. The model fades them out between 7 and 14 Å, and each sum is of the faded ones, though the chief couplings are given whole. In the model, parallel spins lie 43 meV per spin above this order, with the structure held.", "Cooled in UppASD, the model ends in a spiral or canted state, 0.55 meV per spin below this order. That gain is 2.6% of the cooled state's energy. In that state the Mn2–Mn2 pairs at 5.72 Å that are opposed in this order have a mean cosine of −0.41, and the Mn2–Mn2 pairs at 5.93 Å that are parallel in this order have a mean cosine of −0.24.", "In a classical Monte Carlo (UppASD) the cooled state orders at 7.9 K, against 167 K in mean field. Since that state isn't the collinear order that was calculated, neither of its temperatures is given as a value. Many other orders have almost the same energy, and the order in which the simulated sample began may only be frozen in, so the Monte Carlo's figure is an upper bound.", "The response is on a k-mesh of 49 points, with a smearing of 0.05 eV.", "For Cr, Mn, Fe and Ni, r²SCAN's couplings are usually too strong (judging by Alaei et al., arXiv:2504.15764). Classical spins order too low, which partly hides that in the temperature."]}, "run_times": {"this_property": ["r²SCAN single point (40 atoms, 49 k-points, spin-polarised, light settings): 37 s on 16 vCPUs (Intel Xeon).", "r²SCAN single point with exchange couplings (40 atoms, 49 k-points, spin-polarised): 3.1 min on 16 vCPUs (Intel Xeon).", "UppASD, classical Heisenberg Monte Carlo temperature scan with the model's ground state (6 spins and 348 couplings per cell, supercells of some thousands of spins): 11 min on 2 vCPUs (AMD EPYC).", "Together these used 81 vCPU-minutes."]}}